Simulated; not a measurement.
{"material": "Mo₀.₂₅W₀.₇₅Se₂ on MoSeS", "family": "stacked monolayers of transition-metal dichalcogenides", "design": {"first": "MoSeS", "second": "Mo0.25W0.75Se2"}, "what": "The band offsets of one monolayer on another. The barrier for an electron is the second sheet's conduction edge less the first's, and for a hole the first's valence edge less the second's. Where a sheet's two faces are of different elements, the one named last faces the other sheet. A polar sheet's free structure may be given either way up. No sheet's stability was tested. Structures are Cartesian, in Å.", "method": "Each free sheet is relaxed in r²SCAN+rVV10 within its structure type, after a rough relaxation in PBEsol. Its band edges against the vacuum are HSE06's, with r²SCAN's shift by spin–orbit coupling. A slightly strained common cell, relaxed in r²SCAN+rVV10, adds the dipole that joining makes. It stands for a twisted or incommensurate stack, on which the spacing and binding depend. The sheets' mixing of states and screening of each other are left out, as are excitons, and an alloy is one ordered cell. All is in VASP, without spin polarisation.", "check_against_measurements": {"summary": "Five measured barriers for electrons, all between dichalcogenides of Mo, W or Pt, were missed by 0.07 eV on average, and the difference between two that share a sheet by 0.13 eV, against 0.29 for predicting no change. Three are differences of excitons' energies that neglect their binding, so are probably too small (Baranowski 2017, Catanzaro 2023, Zhao 2024), one is converted from a valence offset (Li 2021, with Goryca 2019's gaps), and the only one from tunnelling spectra was missed by 0.26 eV (Zhang 2025). No polar sheet, no sheet of Zr, Hf or Pd, and no gap or binding energy was checked.", "properties": {"barrier for electrons": {"bar": "missed, with only five measured junctions and four independent changes, where it asks for six of each (their error in a change was 0.13 eV, against 0.29 for predicting none)", "least_change_taken_as_resolved": "0.3 eV"}}, "failed": {"barrier for holes": "an error in a change of 1.12 eV, against a bar of 0.35 and 1.07 for predicting no change, mostly through three doubtful measurements among nine"}}, "first": {"name": "MoSeS", "formula": "MoSeS", "structure_type": "trigonal prisms, like MoS₂", "edges_against_the_facing_vacuum_eV": {"r2SCAN": {"valence": -6.197, "conduction": -4.538}, "HSE06": {"valence": -6.444, "conduction": -4.41}, "HSE06_with_spin_orbit_shift": {"valence": -6.354, "conduction": -4.416}}, "edges_in_this_cell's_zone": ["K", "K"], "gap_eV": 1.938, "least_direct_gap_eV": 1.938, "vacuum_rise_from_far_to_facing_side_eV": 0.748, "before_relaxing": {"symbols": ["S", "Mo", "Se"], "cell": [[3.1571, 0.0, 0.0], [-1.57855, 2.734129, 0.0], [0.0, 0.0, 17.374148]], "positions": [[-0.0, 1.822753, 7.0], [0.0, 0.0, 8.576602], [-0.0, 1.822753, 10.374148]]}, "relaxed": {"symbols": ["S", "Mo", "Se"], "cell": [[3.239897, 0.0, 0.0], [-1.619949, 2.805833, 0.0], [0.0, 0.0, 17.215508]], "positions": [[-0.0, 1.870555, 7.0], [-0.0, 0.0, 8.522285], [-0.0, 1.870555, 10.215508]]}}, "second": {"name": "Mo0.25W0.75Se2", "formula": "MoW3Se8", "structure_type": "trigonal prisms, with the metals ordered in a 2×2 cell", "edges_against_the_facing_vacuum_eV": {"r2SCAN": {"valence": -5.37, "conduction": -3.743}, "HSE06": {"valence": -5.562, "conduction": -3.591}, "HSE06_with_spin_orbit_shift": {"valence": -5.36, "conduction": -3.618}}, "edges_in_this_cell's_zone": ["K", "K"], "gap_eV": 1.741, "least_direct_gap_eV": 1.741, "vacuum_rise_from_far_to_facing_side_eV": -0.0, "before_relaxing": {"symbols": ["Se", "Mo", "Se", "Se", "W", "Se", "Se", "W", "Se", "Se", "W", "Se"], "cell": [[6.7072, 0.0, 0.0], [-3.3536, 5.808606, 0.0], [0.0, 0.0, 17.349461]], "positions": [[-0.0, 1.936202, 7.0], [0.0, 0.0, 8.674731], [-0.0, 1.936202, 10.349461], [-1.6768, 4.840505, 7.0], [-1.6768, 2.904303, 8.674731], [-1.6768, 4.840505, 10.349461], [3.3536, 1.936202, 7.0], [3.3536, 0.0, 8.674731], [3.3536, 1.936202, 10.349461], [1.6768, 4.840505, 7.0], [1.6768, 2.904303, 8.674731], [1.6768, 4.840505, 10.349461]]}, "relaxed": {"symbols": ["Se", "Mo", "Se", "Se", "W", "Se", "Se", "W", "Se", "Se", "W", "Se"], "cell": [[6.612208, 0.0, 0.0], [-3.306104, 5.72634, 0.0], [0.0, 0.0, 17.330514]], "positions": [[-0.0, 1.909514, 7.0], [-0.0, 0.0, 8.665257], [-0.0, 1.909514, 10.330514], [-1.652416, 4.771583, 7.0], [-1.647469, 2.866394, 8.665257], [-1.652416, 4.771583, 10.330514], [3.306104, 1.90878, 7.003111], [-0.0, 5.719893, 8.665257], [3.306104, 1.90878, 10.327403], [1.652416, 4.771583, 7.0], [1.647469, 2.866394, 8.665257], [1.652416, 4.771583, 10.330514]]}}, "alignment": "type II, with electrons in MoSeS and holes in Mo₀.₂₅W₀.₇₅Se₂, 1.01 eV apart", "barriers_from_first_into_second_eV": {"electron": 0.731, "hole": -0.928}, "stack": {"principal_strains": [[-0.0098, -0.0098], [0.01, 0.01]], "spacing_A": 3.464, "rigid_binding_meV_per_A2": 17.49, "rise_of_second_sheet_by_the_dipole_eV": -0.067, "before_relaxing": {"symbols": ["S", "Mo", "Se", "S", "Mo", "Se", "S", "Mo", "Se", "S", "Mo", "Se", "S", "Mo", "Se", "S", "Mo", "Se", "S", "Mo", "Se", "S", "Mo", "Se", "S", "Mo", "Se", "S", "Mo", "Se", "S", "Mo", "Se", "S", "Mo", "Se", "S", "Mo", "Se", "Se", "Mo", "Se", "Se", "W", "Se", "Se", "W", "Se", "Se", "W", "Se", "Se", "Mo", "Se", "Se", "W", "Se", "Se", "W", "Se", "Se", "W", "Se", "Se", "Mo", "Se", "Se", "W", "Se", "Se", "W", "Se", "Se", "W", "Se"], "cell": [[11.567714, 0.0, 0.0], [-5.783857, 10.017933, 0.0], [0.0, 0.0, 23.885022]], "positions": [[-1.334736, 7.962973, 10.215508], [-2.669472, 9.247323, 8.693223], [-1.334736, 7.962973, 7.0], [1.779648, 7.192362, 10.215508], [0.444912, 8.476713, 8.693223], [1.779648, 7.192362, 7.0], [4.894033, 6.421752, 10.215508], [3.559297, 7.706103, 8.693223], [4.894033, 6.421752, 7.0], [8.008417, 5.651142, 10.215508], [6.673681, 6.935492, 8.693223], [8.008417, 5.651142, 7.0], [-0.444912, 4.880532, 10.215508], [-1.779648, 6.164882, 8.693223], [-0.444912, 4.880532, 7.0], [2.669472, 4.109921, 10.215508], [1.334736, 5.394272, 8.693223], [2.669472, 4.109921, 7.0], [5.783857, 3.339311, 10.215508], [4.449121, 4.623662, 8.693223], [5.783857, 3.339311, 7.0], [8.898241, 2.568701, 10.215508], [7.563506, 3.853051, 8.693223], [8.898241, 2.568701, 7.0], [0.444912, 1.798091, 10.215508], [-0.889824, 3.082441, 8.693223], [0.444912, 1.798091, 7.0], [3.559296, 1.02748, 10.215508], [2.22456, 2.311831, 8.693223], [3.559296, 1.02748, 7.0], [6.673681, 0.25687, 10.215508], [5.338945, 1.541221, 8.693223], [6.673681, 0.25687, 7.0], [4.004209, 9.504193, 10.215508], [8.45333, 0.77061, 8.693223], [4.004209, 9.504193, 7.0], [-4.449121, 8.733583, 10.215508], [0.0, 0.0, 8.693223], [-4.449121, 8.733583, 7.0], [1.274347, 5.178325, 16.885022], [0.31, 6.848622, 15.219765], [1.274347, 5.178325, 13.554508], [4.165163, 3.509311, 16.885022], [3.198673, 5.173327, 15.219765], [4.165163, 3.509311, 13.554508], [-1.617952, 3.509311, 16.881911], [3.198673, 1.845295, 15.219765], [-1.617952, 3.509311, 13.557619], [1.274347, 1.840298, 16.885022], [0.316512, 3.509311, 15.219765], [1.274347, 1.840298, 13.554508], [7.058204, 1.839014, 16.885022], [6.093857, 3.509311, 15.219765], [7.058204, 1.839014, 13.554508], [9.94902, 0.17, 16.885022], [8.98253, 1.834016, 15.219765], [9.94902, 0.17, 13.554508], [4.165905, 0.17, 16.881911], [3.198673, 8.523917, 15.219765], [4.165905, 0.17, 13.557619], [1.274347, 8.51892, 16.885022], [6.100369, 0.169999, 15.219765], [1.274347, 8.51892, 13.554508], [-4.50951, 8.517636, 16.885022], [0.31, 0.17, 15.219765], [-4.50951, 8.517636, 13.554508], [-1.618694, 6.848622, 16.885022], [-2.585184, 8.512638, 15.219765], [-1.618694, 6.848622, 13.554508], [4.165905, 6.848622, 16.881911], [-2.585184, 5.184606, 15.219765], [4.165905, 6.848622, 13.557619], [7.058204, 5.179609, 16.885022], [6.100369, 6.848622, 15.219765], [7.058204, 5.179609, 13.554508]]}, "relaxed": {"symbols": ["S", "Mo", "Se", "S", "Mo", "Se", "S", "Mo", "Se", "S", "Mo", "Se", "S", "Mo", "Se", "S", "Mo", "Se", "S", "Mo", "Se", "S", "Mo", "Se", "S", "Mo", "Se", "S", "Mo", "Se", "S", "Mo", "Se", "S", "Mo", "Se", "S", "Mo", "Se", "Se", "Mo", "Se", "Se", "W", "Se", "Se", "W", "Se", "Se", "W", "Se", "Se", "Mo", "Se", "Se", "W", "Se", "Se", "W", "Se", "Se", "W", "Se", "Se", "Mo", "Se", "Se", "W", "Se", "Se", "W", "Se", "Se", "W", "Se"], "cell": [[11.567714, 0.0, 0.0], [-5.783857, 10.017933, 0.0], [0.0, 0.0, 24.011549]], "positions": [[-1.33356, 7.965858, 10.23881], [-2.668718, 9.248429, 8.704618], [-1.334801, 7.963213, 7.000793], [1.780541, 7.190051, 10.240593], [0.445727, 8.476781, 8.706402], [1.780006, 7.192577, 7.000935], [4.896817, 6.419994, 10.235715], [3.559433, 7.704799, 8.704891], [4.89411, 6.421828, 7.0011], [8.01262, 5.653281, 10.238162], [6.674594, 6.935274, 8.704331], [8.008495, 5.651453, 7.001334], [-0.44485, 4.881231, 10.241899], [-1.778606, 6.165791, 8.70586], [-0.444856, 4.880429, 7.001013], [2.667939, 4.110134, 10.241129], [1.334569, 5.393983, 8.706292], [2.669408, 4.109801, 7.001578], [5.78559, 3.340052, 10.242344], [4.449557, 4.622424, 8.706508], [5.783964, 3.33931, 7.0008], [8.898072, 2.567461, 10.240629], [7.563484, 3.853157, 8.707053], [8.898342, 2.568835, 7.001583], [0.441052, 1.798791, 10.23589], [-0.890795, 3.082975, 8.705768], [0.444884, 1.798215, 7.00045], [3.556939, 1.030332, 10.238002], [2.223754, 2.312274, 8.70563], [3.559415, 1.027342, 7.001335], [6.673373, 0.255571, 10.241514], [5.33941, 1.541848, 8.707265], [6.673975, 0.256833, 7.001703], [4.002553, 9.499873, 10.234429], [8.452884, 0.770394, 8.706256], [4.004246, 9.504123, 7.00037], [-4.448182, 8.734851, 10.230432], [-0.000777, 0.000126, 8.703713], [-4.448849, 8.733606, 7.0], [1.274723, 5.177523, 17.010614], [0.31014, 6.848393, 15.355485], [1.275262, 5.178163, 13.698036], [4.164197, 3.509267, 17.010552], [3.196941, 5.172601, 15.355412], [4.165173, 3.508783, 13.698883], [-1.617995, 3.509397, 17.006956], [3.19861, 1.845301, 15.356387], [-1.616872, 3.509784, 13.702967], [1.274874, 1.840896, 17.011231], [0.316927, 3.509578, 15.355749], [1.279518, 1.841426, 13.703195], [7.058675, 1.838225, 17.010739], [6.093399, 3.508859, 15.356736], [7.058676, 1.839368, 13.69825], [9.948339, 0.169964, 17.010998], [8.981121, 1.834754, 15.356189], [9.949065, 0.174309, 13.70469], [4.165707, 0.169785, 17.007187], [3.196749, 8.524967, 15.35645], [4.168583, 0.167655, 13.704981], [1.274955, 8.519431, 17.010889], [6.100843, 0.169806, 15.356387], [1.273959, 8.521601, 13.69902], [-4.509086, 8.516838, 17.011549], [0.31044, 0.170653, 15.357991], [-4.50952, 8.515094, 13.707776], [-1.619491, 6.848526, 17.010634], [-2.585526, 8.511307, 15.356652], [-1.620312, 6.845225, 13.700626], [4.165736, 6.848651, 17.007318], [-2.586784, 5.184316, 15.355786], [4.162786, 6.850847, 13.706946], [7.058683, 5.18035, 17.011125], [6.099331, 6.84746, 15.35748], [7.05541, 5.178024, 13.701168]]}}, "run_times": ["r²SCAN+rVV10 relaxation of a free sheet in VASP, on 10×10 k-points (3 atoms): 259 s on 16 vCPUs (AMD EPYC).", "r²SCAN and HSE06 bands of a free sheet in VASP, on 18×18 k-points (3 atoms): 279 s on 16 vCPUs (Intel Xeon).", "r²SCAN bands of a free sheet with spin–orbit coupling in VASP, on 36×36 k-points (3 atoms): 435 s on 16 vCPUs (Intel Xeon).", "r²SCAN+rVV10 relaxation of a free sheet in VASP, on 5×5 k-points (12 atoms): 1,247 s on 16 vCPUs (Intel Xeon).", "r²SCAN and HSE06 bands of a free sheet in VASP, on 6×6 k-points (12 atoms): 261 s on 60 vCPUs (Intel Xeon).", "r²SCAN bands of a free sheet with spin–orbit coupling in VASP, on 6×6 k-points (12 atoms): 199 s on 60 vCPUs (Intel Xeon).", "r²SCAN+rVV10 search for the stack's spacing in VASP, on 2×2 k-points (75 atoms): 697 s on 60 vCPUs (Intel Xeon).", "r²SCAN+rVV10 relaxation of the stack in VASP, on 2×2 k-points (75 atoms): 667 s on 60 vCPUs (Intel Xeon).", "r²SCAN+rVV10 energy and dipole of the stack in VASP, on 2×2 k-points (75 atoms): 424 s on 60 vCPUs (AMD EPYC).", "r²SCAN+rVV10 energy and dipole of the stack's lower sheet in VASP, on 2×2 k-points (39 atoms): 226 s on 60 vCPUs (AMD EPYC).", "r²SCAN+rVV10 energy and dipole of the stack's upper sheet in VASP, on 2×2 k-points (36 atoms): 307 s on 60 vCPUs (Intel Xeon)."]}